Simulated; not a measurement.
{"formula": "AgGaO2", "space_group": "R-3m", "property": "relaxed structure and ground state", "method": {"name": "MS2", "program": "VASP 6.6.1", "in_general": "The crystal is relaxed with density functional theory in VASP, a plane-wave PAW code, using MS2, a meta-GGA functional, with spin. DFT starts from a learned potential's guess (PET-MAD or PET-OMat) where that lies near the starting structure, and from the starting structure too where the guess goes far. A few collinear magnetic orders are tried wherever a moment survives, and the relaxation keeps the starting symmetry unless such an order lowers it. All this is at 0 K, for perfectly ordered crystals, without zero-point energy, spin–orbit coupling, a Hubbard U or long-range dispersion forces. VASP gives the energies, forces and stresses, and our own optimiser moves the atoms and the cell, with the stress corrected for the finite cutoff. In our tests, runs on one structure settled in states up to 0.17 eV per atom apart, and volumes were up to 8% too small."}, "structure": {"cell": {"a": 2.983, "c": 18.619}, "sites": [["Ag", "3a", 0, 0, 0], ["Ga", "3b", 0, 0, 0.5], ["O", "6c", 0, 0, 0.1126]], "relaxed_in": "MS2", "starting_structure": "a calculated one from the Open Quantum Materials Database", "before_relaxation": {"space_group": "R-3m", "cell": {"a": 2.991, "c": 18.741}, "sites": [["Ag", "3a", 0, 0, 0], ["Ga", "3b", 0, 0, 0.5], ["O", "6c", 0, 0, 0.1125]]}}, "values": {"volume_Å3_per_atom": 11.96, "density_g_per_cm3": 7.27, "formation_energy_eV_per_atom": -1.252, "band_gap_eV": 0.62, "least_direct_gap_eV": 1.98, "magnetic_order": "none"}, "notes_on_the_results": {"notes": ["Relaxed AgGaO₂: space group R-3m, 4 atoms in the primitive cell, 11.96 Å³ per atom, 7.27 g/cm³", "Neighbours: Ag has 2 O at 2.10 Å (180° apart) and 6 Ag at 2.98 Å. Ga has 6 O at 1.99 Å [GaO₆ octahedron, angles 83 to 97°]. O has 3 Ga at 1.99 Å and 1 Ag at 2.10 Å. The shortest Ga–Ga distance is 2.98 Å and Ag–Ga 3.55 Å.", "Formation energy: −1.252 eV per atom, from fcc Ag (space group Fm-3m), α-Ga (space group Cmce) and O₂ molecules.", "Magnetism: no moments. No lower state came from starting with parallel or opposed spins.", "Band gap (MS2): 0.62 eV, indirect, from the zone-boundary point k = (0, 0.5, 1) to Γ. The least direct gap is 1.98 eV, at Γ. Here k is in the reciprocal axes of the conventional cell."]}, "run_times": {"this_calculation": ["VASP, MS2 single point, 4 runs: from 36 s (4 atoms, 256 k-points, light settings) to 5.7 min (8 atoms, 128 k-points, spin-polarised, light settings) on 4 vCPUs, summing to 8.5 min.", "The learned potential PET-OMat, finite-difference Hessian to precondition DFT's relaxation (4 atoms): 13 s on 4 vCPUs (AMD EPYC).", "VASP, MS2 relaxation (4 atoms, 256 k-points, 3 steps): 3.5 min on 4 vCPUs (AMD EPYC).", "VASP, MS2 single point with band energies (4 atoms, 400 k-points, bands at 276 k-points): 4.8 min on 4 vCPUs (Intel Xeon).", "Together these used 68 vCPU-minutes."]}}